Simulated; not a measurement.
{"reaction": "MoCl5(NiPr2) → MoCl5 + NiPr2", "what": "Loss of NiPr2 from pentachloro(diisopropylamido)molybdenum as a radical, in the gas", "ligands": {"NiPr2": "diisopropylamido"}, "about": "Each species is calculated as one uncharged molecule in vacuum, in its lowest form found, whatever its form in a real solid, liquid or vapour. Molecules are chosen to fill series, and some have never been made.", "series": ["Loss of X from MoCl5X as a radical, in the gas"], "method": {"program": "The DFT code, in Gaussian basis sets, with all electrons and scalar relativity (X2C).", "structures": "Shapes, conformers and spins were searched with the learned potential OrbMol-v2. The lowest few of each spin were then relaxed in PBE0-D3(BJ), which also gave the harmonic vibrations. That used x2c-TZVPPall on C and H, and the energies' basis on other atoms.", "energies": "Single points on those structures, each with a search for lower electronic states, in x2c-TZVPPall (quadruple zeta from K on) with added diffuse functions, and with no counterpoise correction. Open shells are unrestricted, and so is a singlet where that lowers it. Each species has the spin that is lowest in ωB97M-V, which is the main method. ωB97M(2) is a double hybrid. Its second-order term can fail badly for a partly filled d shell, above all in the first row.", "CCSD(T)": "On restricted Hartree–Fock orbitals, in x2c-TZVPPall, plus MP2's change on going to x2c-QZVPPall with added diffuse functions. Hf to Hg instead have cc-pwCVTZ-PP and cc-pwCVQZ-PP, with core potentials. The valence is correlated, with any shells just under it, and the rest is frozen. It isn't extrapolated to a complete basis.", "thermal_terms": "An ideal gas at 1 bar, of rigid rotors with PBE0-D3(BJ)'s unscaled harmonic vibrations. The entropy of modes under about 100 cm⁻¹ is damped by Grimme's formula. Only one conformer counts, so entropies and free energies of floppy molecules are rough. All the methods share these terms, and the spin–orbit shift.", "charges_and_bond_orders": "Intrinsic charges and spin populations come from the DFT code's own form of intrinsic atomic orbitals, and bond orders are Wiberg–Mayer indices in similar orbitals.", "spin_orbit_coupling": "Its shift is that of self-consistent two-component PBE0, in a triple-zeta basis with spin–orbit core potentials on heavy atoms. A light degenerate radical has its first-order lowering instead, and a free F, Cl or Br atom has its hydride's shift plus that lowering (an atom's from the DFT code's built-in PBE atom)."}, "check_against_measurements": "This reaction counts as unchecked, as the check had too few cases like it. On 30 measured transition metals' bond enthalpies (nearly all to F, Cl or methyl, and none of them to Zr or Hf), ωB97M-V is off by a mean of 18 kJ/mol (4.8%), and passes the marks that were set beforehand.", "check_of_the_search": "Of 139 random reactions that were searched again, with 2.5 times the effort and other random starts, 0 of 263 species and 2 of 32 saddles came out over 4 kJ/mol lower. The largest fall in a barrier was 41 kJ/mol (13%). The reaction enthalpies moved by a mean of 0.1 kJ/mol (0.04%). That leaves out 1 whose repeat hadn't ended.", "doubts": ["Some of these results are doubtful; see the notes after them."], "products_less_reactants": {"enthalpy_at_298_K_kJ_per_mol": {"ωB97M-V": 83.8, "PBE0-D3(BJ)": 100.9, "r²SCAN-D4": 118.7, "ωB97M(2)": 131.8, "CCSD(T)": 139.5}, "agreement": "The 5 values agree on its sign. They span 56 kJ/mol, or 66% of ωB97M-V's.", "its_parts_kJ_per_mol": {"ωB97M-V electronic energy": 97.7, "spin–orbit shift": -1.7, "PBE0-D3(BJ) zero-point energy": -14.0, "heating to 298 K": 1.9}, "PBE0-D3(BJ)_entropy_at_298_K_J_per_mol_K": 213, "ωB97M-V_Gibbs_energy_at_1_bar_kJ_per_mol": {"298 K": 20, "500 K": -23, "700 K": -65}, "D3(BJ)_dispersion's_part_of_PBE0's_value_kJ_per_mol": 45.2}, "the_broken_bond_in_PBE0-D3(BJ)": {"ligand": "NiPr2", "distances_Å": {"Mo–N": 1.933}, "bond_order": 1.18, "relaxed_force_constant_N_per_m": 201, "ligand's_intrinsic_charge_e": 0.16, "ligand's_Bader_charge_e": -0.01, "electronic_energy_to_part_the_unrelaxed_fragments_kJ_per_mol": 278, "their_relaxation_afterwards_kJ_per_mol": {"the rest": -119, "the ligand": -44}}, "ceilings_on_the_rate": {"method": "A rough ceiling, as no path was searched: the equilibrium constant, times the rate at which the two products would rejoin if every collision of hard spheres 5 Å across did so, and at most kT/h. A barrier to rejoining, a change of spin or the need to line up makes the real rate lower, perhaps by powers of ten. It's the forward rate alone, in the high-pressure limit, so a small molecule at a reactor's pressure can be far slower, and a surface far faster. The rates aren't checked against measurements, and an error of 10 kJ/mol changes one 8-fold at 300 °C. The methods share their entropies, whose error can be tenfold too, and isn't in the spread.", "200 °C": {"log10_of_the_rate_per_s": {"ωB97M-V": 11.6, "PBE0-D3(BJ)": 9.7, "r²SCAN-D4": 7.7, "ωB97M(2)": 6.2, "CCSD(T)": 5.4}, "spread_across_methods_in_powers_of_ten": 6.1, "in_ωB97M-V": {"set_by": "the products' parting", "ΔH_kJ_per_mol": 82, "log10_of_the_prefactor_of_exp(−ΔH/RT)_per_s": 20.6}}, "300 °C": {"log10_of_the_rate_per_s": {"ωB97M-V": 13.1, "PBE0-D3(BJ)": 11.6, "r²SCAN-D4": 9.9, "ωB97M(2)": 8.7, "CCSD(T)": 8.0}, "spread_across_methods_in_powers_of_ten": 5.0, "at the cap that kT/h sets": ["ωB97M-V"]}, "400 °C": {"log10_of_the_rate_per_s": {"ωB97M-V": 13.1, "PBE0-D3(BJ)": 12.9, "r²SCAN-D4": 11.5, "ωB97M(2)": 10.5, "CCSD(T)": 9.9}, "spread_across_methods_in_powers_of_ten": 3.3, "at the cap that kT/h sets": ["ωB97M-V"]}}, "species": [{"species": "MoCl5(NiPr2)", "name": "pentachloro(diisopropylamido)molybdenum", "formula": "C6H14Cl5MoN", "spin": "singlet", "⟨S²⟩_in_ωB97M-V": 0.176, "starts_relaxed": {"by the learned potential": 32, "by DFT, until clearly higher": 2}, "in_PBE0-D3(BJ)": {"bonds_to_the_centre": [{"ligand": "Cl", "count": 2, "distances_Å": {"Mo–Cl": 2.325}, "bond_order": 0.82, "relaxed_force_constant_N_per_m": 169, "ligand's_intrinsic_charge_e": -0.32}, {"ligand": "Cl", "count": 2, "distances_Å": {"Mo–Cl": 2.295}, "bond_order": 0.87, "relaxed_force_constant_N_per_m": 169, "ligand's_intrinsic_charge_e": -0.28}, {"ligand": "Cl", "count": 1, "distances_Å": {"Mo–Cl": 2.31}, "bond_order": 0.85, "relaxed_force_constant_N_per_m": 110, "ligand's_intrinsic_charge_e": -0.29}, {"ligand": "NiPr2", "count": 1, "distances_Å": {"Mo–N": 1.933}, "bond_order": 1.18, "relaxed_force_constant_N_per_m": 201, "ligand's_intrinsic_charge_e": 0.16}], "angles_degrees": {"Cl–Mo–Cl": [86, 87, 89, 90, 91, 176, 178], "Cl–Mo–N": [88, 90, 93, 95, 174]}, "centre's_charge_e": {"intrinsic": 1.32, "Bader": 2.33}, "centre's_intrinsic_spin_population": 0.0, "dipole_moment_D": 6.82, "highest_filled_level_eV": -7.96, "orbital_gap_eV": 2.99, "zero_point_energy_kJ_per_mol": 534.3, "entropy_at_298_K_J_per_mol_K": 577, "strongest_harmonic_infrared_bands_[cm⁻¹,km/mol]": [[322, 52], [368, 380], [381, 68], [834, 65], [1154, 54]], "atoms_Å": "Mo 0.000 0.000 0.000; Cl -2.082 0.225 -1.010; Cl -0.995 -1.104 1.748; Cl -0.284 1.979 1.139; Cl 0.218 -2.005 -1.147; Cl 0.835 1.156 -1.818; C 3.757 -1.769 0.194; C 2.936 -0.562 -0.231; C 3.821 0.657 -0.498; N 1.801 -0.249 0.657; C 2.019 -0.128 2.122; C 2.140 -1.489 2.806; C 3.156 0.805 2.505; H 4.380 -1.569 1.064; H 3.126 -2.635 0.390; H 4.421 -2.019 -0.635; H 2.470 -0.823 -1.177; H 4.552 0.818 0.292; H 4.361 0.479 -1.429; H 3.230 1.561 -0.628; H 1.110 0.329 2.502; H 1.916 -1.352 3.865; H 3.141 -1.905 2.723; H 1.423 -2.205 2.407; H 3.090 0.971 3.582; H 4.136 0.379 2.297; H 3.069 1.771 2.011"}}, {"species": "MoCl5", "name": "molybdenum pentachloride", "formula": "Cl5Mo", "spin": "doublet", "⟨S²⟩_in_ωB97M-V": 0.757, "starts_relaxed": {"by the learned potential": 16, "by DFT, until clearly higher": 6}, "in_PBE0-D3(BJ)": {"bonds_to_the_centre": [{"ligand": "Cl", "count": 2, "distances_Å": {"Mo–Cl": 2.229}, "bond_order": 1.02, "relaxed_force_constant_N_per_m": 234, "ligand's_intrinsic_charge_e": -0.21}, {"ligand": "Cl", "count": 2, "distances_Å": {"Mo–Cl": 2.291}, "bond_order": 0.89, "relaxed_force_constant_N_per_m": 210, "ligand's_intrinsic_charge_e": -0.31}, {"ligand": "Cl", "count": 1, "distances_Å": {"Mo–Cl": 2.205}, "bond_order": 1.07, "relaxed_force_constant_N_per_m": 226, "ligand's_intrinsic_charge_e": -0.17}], "angles_degrees": {"Cl–Mo–Cl": [89, 93, 119, 121, 174]}, "centre's_charge_e": {"intrinsic": 1.2, "Bader": 2.09}, "centre's_intrinsic_spin_population": 0.89, "dipole_moment_D": 0.82, "highest_filled_level_eV": -7.73, "orbital_gap_eV": 2.44, "zero_point_energy_kJ_per_mol": 17.7, "entropy_at_298_K_J_per_mol_K": 401, "strongest_harmonic_infrared_bands_[cm⁻¹,km/mol]": [[151, 13], [180, 4], [396, 198], [429, 148], [452, 115]], "atoms_Å": "Mo 0.000 0.000 0.000; Cl -1.721 0.029 -1.417; Cl -1.262 -1.284 1.418; Cl 0.102 1.559 1.590; Cl 1.571 -1.539 -0.168; Cl 1.106 1.438 -1.401"}}, {"species": "NiPr2", "name": "diisopropylaminyl radical", "formula": "C6H14N", "smiles": "CC(C)[N]C(C)C", "spin": "doublet", "⟨S²⟩_in_ωB97M-V": 0.754}], "notes_on_the_results": {"doubts": ["ωB97M-V's reaction energy is 56 kJ/mol below CCSD(T)'s 153 (both electronic), so the main value is unsure.", "In ωB97M-V, MoCl5(NiPr2) is a mixture of spins (⟨S²⟩ is 0.18, against 0.00 for a pure singlet), and its energy isn't corrected for that.", "The DFT code warned of MoCl5(NiPr2) in r²SCAN-D4 (changed spin), so that method's value is less sure."]}, "run_times": ["search over shapes, conformers and spins, with the learned potential OrbMol-v2, 3 runs (6 to 27 atoms): 22 to 306 s each on 4 vCPUs (AMD EPYC).", "PBE0-D3(BJ) relaxations and vibrations, in the DFT code (27 atoms): 756 s on 16 vCPUs (AMD EPYC).", "single points in four functionals, with PBE0's charges and bond orders, in the DFT code (27 atoms): 729 s on 16 vCPUs (AMD EPYC).", "PBE0-D3(BJ) relaxations and vibrations, in the DFT code (6 atoms): 1,957 s on 4 vCPUs (AMD EPYC).", "single points in four functionals, with PBE0's charges and bond orders, in the DFT code (6 atoms): 144 s on 4 vCPUs (AMD EPYC).", "PBE0-D3(BJ) relaxations and vibrations, in the DFT code (21 atoms): 71 s on 8 vCPUs (AMD EPYC).", "single points in four functionals, with PBE0's charges and bond orders, in the DFT code (21 atoms): 65 s on 8 vCPUs (AMD EPYC).", "PBE0 single points without and with spin–orbit coupling, in the DFT code (27 atoms): 79 s on 16 vCPUs (AMD EPYC).", "CCSD(T) in a triple-zeta basis, and MP2 in a quadruple-zeta one, in the DFT code (27 atoms): 129 s on one H200.", "PBE0 single points without and with spin–orbit coupling, in the DFT code (6 atoms): 94 s on 4 vCPUs (AMD EPYC).", "CCSD(T) in a triple-zeta basis, and MP2 in a quadruple-zeta one, in the DFT code (6 atoms): 484 s on 16 vCPUs (AMD EPYC).", "PBE0 single points without and with spin–orbit coupling, in the DFT code (21 atoms): 93 s on 8 vCPUs (AMD EPYC).", "CCSD(T) in a triple-zeta basis, and MP2 in a quadruple-zeta one, in the DFT code, in which at least one calculation stopped for want of memory (21 atoms): 104 s on 16 vCPUs (AMD EPYC).", "CCSD(T) in a triple-zeta basis, and MP2 in a quadruple-zeta one, in the DFT code (21 atoms): 586 s on 32 vCPUs (AMD EPYC).", "PBE0-D3(BJ) single points of the two unrelaxed fragments, in the DFT code (6 atoms): 41 s on 8 vCPUs (AMD EPYC)."]}